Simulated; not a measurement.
{"formula": "Sb3Te2S2", "space_group": "C2/m", "property": "orbital make-up of the electronic states", "method": {"name": "r²SCAN+rVV10, with Löwdin's projections of the states", "program": "our DFT code", "known_error": "In our tests on 61 crystals, our DFT code and VASP agreed within 0.05 eV on a centre and 1 point on a share nine times in ten, but another choice of orbitals often changes a share by 10 to 60% of itself, and typically moves a centre by 0.1 eV, or by 0.3 for an early metal's d and 0.7 for a metal's p."}, "notes": ["Our DFT code projects the states on free atoms' orbitals, made orthogonal by Löwdin's method, and our own script averages over energy, so counts and shares are approximate.", "A shell's centre is the mean energy of the middle 80% of its filled states, over all its element's atoms, and its marks are the means around their 10% and 90% points. Its count includes its share of the bonds, so a formally empty shell has one too.", "Energies are from the Fermi level, and states are counted down to −17 eV. A shell may have gaps between its marks, so its centre is a mean and needn't be a level. Weight in a distant band can pull a mark far out, and the centre too.", "Densities of states are of both spins, and are converged to about 5%, except beside narrow peaks and in dips. Those at the Fermi level are averaged over about 0.1 eV, so beside a steep edge they take in its tail.", "The rest of the states lies in shells that aren't named, such as most elements' outer s, or in no orbital, as between the atoms.", "These states are calculated without spin–orbit coupling, which would split Sb 5p and Te 5p."], "structure": {"cell": {"a": 14.147, "b": 4.415, "c": 6.873, "beta": 106.41}, "sites": [["Sb", "2a", 0, 0, 0], ["Sb", "4i", 0.2545, 0, 0.7504], ["Te", "4i", 0.3935, 0, 0.1741], ["S", "4i", 0.1521, 0, 0.3395]], "relaxed_in": "r²SCAN+rVV10", "starting_structure": "a calculated one from the Alexandria database"}, "values": {"filled_shells": {"Sb 5s": {"electrons_per_atom": 1.9, "centre_eV": -9.23, "lower_mark_eV": -13.2, "upper_mark_eV": -2.3}, "Sb 5p": {"electrons_per_atom": 2.6, "centre_eV": null, "lower_mark_eV": null, "upper_mark_eV": -1.3}, "Te 5s": {"electrons_per_atom": 1.9, "centre_eV": -11.77, "lower_mark_eV": -12.8, "upper_mark_eV": -7.3}, "Te 5p": {"electrons_per_atom": 4.2, "centre_eV": -3.31, "lower_mark_eV": -6.8, "upper_mark_eV": -1.5}, "S 3p": {"electrons_per_atom": 4.6, "centre_eV": -3.97, "lower_mark_eV": -7.4, "upper_mark_eV": -1.7}}, "states_at_the_fermi_level_per_eV_per_atom": 0.24, "mean_states_per_eV_per_atom_in_ranges_from_the_fermi_level": {"−1.5 to 0 eV": 0.27, "−0.3 to 0 eV": 0.23, "0 to 0.3 eV": 0.37, "0 to 1.5 eV": 0.54}, "shares_at_the_fermi_level_percent": {"Sb 5p": 65, "Te 5p": 11, "S 3p": 11, "Te 5s": 3, "Sb 5s": 2, "the rest": 7}, "states_at_the_fermi_level_per_eV_per_atom_of_its_element": {"Sb 5s": 0.013, "Sb 5p": 0.37, "Te 5s": 0.026, "Te 5p": 0.094, "S 3p": 0.092}}, "ground_state": {"method": "r²SCAN+rVV10", "program": "our DFT code", "energy_above_hull_meV_per_atom": 119, "magnetic_order": "none"}, "notes_on_the_results": {"notes": ["Part of Sb 5p lies far down, among the s bands, which pull its lower mark down to −11.0 eV, and can pull its centre too, which comes out at −4.68 eV, so neither is given as a value.", "Within 1.5 eV of the Fermi level the density of states, per eV and atom and averaged over about 0.1 eV, is highest (0.66) at +1.30 eV. Within 1.5 eV of the Fermi level it is lowest (0.082) at −0.75 eV."]}, "run_times": {"this_property": ["Our DFT code, r²SCAN+rVV10 single point with density of states (7 atoms, 486 k-points, 2,560-point k-mesh for the density of states): 43 s on 16 vCPUs (AMD EPYC)."]}}